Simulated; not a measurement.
{"formula": "C18H20CuN2O4", "space_group": "P-1", "property": "band gap", "method": {"name": "HSE06, without phonons or spin–orbit coupling", "program": "dft", "known_error": "In our tests on nine magnetic oxides of copper, HSE06's gap was always wider than the measured one, by 1.4 eV on average."}, "notes": ["The least direct gap is taken within one spin.", "Excitations within a partly filled d shell can absorb light far below this gap.", "Coordinates of k are in the reciprocal axes of the conventional cell.", "The remaining notes are on the crystal's structure and ground state.", "r²SCAN binds monovalent Cu in oxides too weakly against divalent Cu and the metal, by about 0.1 eV for each Cu atom in our test against measurement. So it makes Cu₂O unstable against CuO and Cu, though the real one is stable.", "r²SCAN+rVV10 can choose the wrong magnetic order, or give one to a crystal that really has none."], "caution": "The crystal's structure or ground state is in some doubt; see the notes after the results.", "structure": {"cell": {"a": 6.2, "b": 7.882, "c": 8.506, "alpha": 71.92, "beta": 79.29, "gamma": 86.71}, "sites": [["N", "2i", 0.216, 0.9023, 0.8538], ["H", "2i", 0.0157, 0.5367, 0.3408], ["H", "2i", 0.0694, 0.5661, 0.1232], ["H", "2i", 0.0383, 1.0128, 0.6987], ["H", "2i", 0.0851, 0.62, 0.7378], ["H", "2i", 0.2389, 0.3504, 0.0387], ["H", "2i", 0.2756, 0.176, 0.2649], ["H", "2i", 0.3159, 0.7962, 0.4442], ["H", "2i", 0.3326, 0.3658, 0.5265], ["H", "2i", 0.4427, 0.3575, 0.2474], ["H", "2i", 0.4892, 0.1424, 0.3832], ["Cu", "1a", 0, 0, 0], ["C", "2i", 0.0544, 0.4777, 0.763], ["C", "2i", 0.2614, 0.3708, 0.7819], ["C", "2i", 0.3364, 0.8168, 0.1857], ["C", "2i", 0.3372, 0.317, 0.9333], ["C", "2i", 0.3888, 0.3272, 0.646], ["C", "2i", 0.4035, 0.8257, 0.8783], ["C", "2i", 0.4151, 0.7628, 0.3385], ["C", "2i", 0.4423, 0.2142, 0.2635], ["C", "2i", 0.4643, 0.7761, 0.0443], ["O", "2i", 0.1492, 0.9037, 0.1822], ["O", "2i", 0.173, 0.9389, 0.6922]], "relaxed_in": "r²SCAN+rVV10", "starting_structure": "a measured one from the Crystallography Open Database"}, "values": {"band_gap_eV": 3.14, "gap_type": "indirect", "valence_top_at": "zone-boundary point k = (0, 0.5, 0.5)", "conduction_bottom_at": "zone-boundary point k = (0.5, −0.5, 0)", "least_direct_gap_eV": 3.19, "least_direct_gap_at": "zone-boundary point k = (0, 0.5, 0.5)", "sizes_of_the_largest_moments_within_atomic_spheres_μB": {"Cu": 0.71}}, "ground_state": {"method": "r²SCAN+rVV10", "program": "dft", "energy_above_hull_meV_per_atom": 229, "band_gap_eV": 1.55, "magnetic_order": "ferromagnetic", "kind_of_order_is_decided_in_this_method": false}, "notes_on_the_results": {"notes": ["Both edges belong to the minority spin.", "The remaining notes are on the crystal's structure and ground state.", "The magnetic order is undecided, since the lowest states are too close to rank with confidence.", "The gap depends on the order: in r²SCAN+rVV10 and on the same k-points, another state, with opposed spins and no net moment, has a gap that is 0.06 eV wider."]}, "run_times": {"this_property": ["HSE06 single point with band energies (45 atoms, 24 k-points, bands at 4 k-points, spin-polarised): 45 s on 16 vCPUs (AMD EPYC)."]}}